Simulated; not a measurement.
{"material": "amorphous Y₀.₆Mg₀.₄O₁.₃ on 4H-SiC", "family": "amorphous insulators on GaN and silicon carbide", "design": {"channel": "4H-SiC", "host": "Y", "guest": "Mg", "share": 0.4, "nitrogen": 0}, "what": "one periodic stack of amorphous Y₀.₆Mg₀.₄O₁.₃ and 4H-SiC(0001), with two interfaces", "formula": "Mg17Y26C120H24O68Si120", "method": "Quenched from the melt with the learned potential PET-MAD, and partly relaxed in r²SCAN with the channel's inner planes held. The barriers use this stack's line-up, HSE06 edges for the channel, and dielectric-dependent PBE0 edges for the vibrating glass. The channel is two mirrored halves, whose backs are capped with hydrogen and face each other across a gap.", "check_against_measurements": {"summary": "Barriers for holes were compared with 18 photoemission values from three groups, mostly of simple oxides on GaN. A change of insulator within one group's values was 0.63 eV off, against 1.03 eV for predicting no change, but among the metal oxides alone it was hardly better than predicting no change. Barriers for electrons failed the same check (1.6 eV off, no better than no change), and oxynitrides, the interface's own dipole and the other properties are unchecked.", "properties": {"barrier for holes": {"bar": "missed, with an error in a change of 0.63 eV, where 0.5 was allowed and predicting no change gives 1.03", "least_change_taken_as_resolved": "0.65 eV"}}, "failed": {"barrier for electrons": "an error in a change of 1.63 eV, against a bar of 0.50 and 1.60 for predicting no change"}}, "known_limit": "Against 12 measured cases on GaN and SiC, ten of this method's conduction edges were within about 0.8 eV, as often high as low. MgO's was about 3 eV too low, and that of an oxide of Al and Ti 1.5 eV too high. So a change in the barrier for electrons between insulators was no better than predicting none.", "caveats": ["By our own rule, a cell is partly crystallised if its cations' strongest Bragg peak is over half a perfect crystal's. Glassy ones have 0.15 to 0.4 of it, and some lie between.", "The hybrid's gaps of these glasses can miss those of real films by about 2 eV either way. Silica's is 9.9 eV against a measured 8.9 (Afanas'ev and Stesmans, 2000), and MgO's barriers on GaN are 2.3 eV for holes and 0.1 for electrons, against a measured 1.2 and 2.8 (Supardan and colleagues, 2019)."], "quench_ps": 13.8, "partly_crystallised": false, "strongest_bragg_peak_of_the_cations": 0.378, "barriers_ev": {"electrons": -0.066, "holes": 2.506}, "r2scan_gap_at_one_k_point_ev": 2.712, "largest_force_left_ev_angstrom": 0.148, "structure_from_learned_potential": {"lattice_angstrom": [[9.228, 5.328, 0.0], [-9.228, 5.328, 0.0], [0.0, 0.0, 44.396]], "sites_fractional": [["Si", 0.9995, 0.5031, 0.6176], ["Si", 0.1653, 0.8362, 0.6176], ["Si", 0.9997, 0.0014, 0.6171], ["Si", 0.1679, 0.3399, 0.6168], ["Si", 0.3342, 0.6714, 0.6189], ["Si", 0.332, 0.1695, 0.6182], ["Si", 0.5, 0.5021, 0.616], ["Si", 0.6725, 0.8452, 0.6161], ["Si", 0.5024, 0.0067, 0.6171], ["Si", 0.6684, 0.3347, 0.6181], ["Si", 0.8303, 0.6634, 0.6184], ["Si", 0.8405, 0.175, 0.6167], ["C", 0.1678, 0.6701, 0.6041], ["C", 0.333, 0.0033, 0.6038], ["C", 0.1668, 0.1702, 0.6037], ["C", 0.3346, 0.5057, 0.6033], ["C", 0.5, 0.8373, 0.6037], ["C", 0.5006, 0.334, 0.6036], ["C", 0.668, 0.6717, 0.6037], ["C", 0.8383, 0.0071, 0.6022], ["C", 0.6696, 0.1702, 0.6032], ["C", 0.8326, 0.5006, 0.6032], ["C", 0.9974, 0.8327, 0.6037], ["C", 0.0036, 0.3404, 0.6024], ["Si", 0.167, 0.6671, 0.561], ["Si", 0.3332, 0.0007, 0.5609], ["Si", 0.1667, 0.1672, 0.5608], ["Si", 0.3333, 0.5013, 0.5606], ["Si", 0.4994, 0.8336, 0.5608], ["Si", 0.5, 0.333, 0.5608], ["Si", 0.6673, 0.6676, 0.5608], ["Si", 0.8344, 0.0013, 0.5602], ["Si", 0.6671, 0.1674, 0.5606], ["Si", 0.8331, 0.5, 0.5607], ["Si", 0.9992, 0.8328, 0.5609], ["Si", 0.0005, 0.3346, 0.5603], ["C", 0.1667, 0.5, 0.5465], ["C", 0.3333, 0.8333, 0.5465], ["C", 0.1667, 1.0, 0.5465], ["C", 0.3333, 0.3333, 0.5465], ["C", 0.5, 0.6667, 0.5465], ["C", 0.5, 0.1667, 0.5465], ["C", 0.6667, 0.5, 0.5465], ["C", 0.8333, 0.8333, 0.5465], ["C", 0.6667, 1.0, 0.5465], ["C", 0.8333, 0.3333, 0.5465], ["C", 0.0, 0.6667, 0.5465], ["C", 0.0, 0.1667, 0.5465], ["Si", 0.1667, 0.5, 0.5038], ["Si", 0.3333, 0.8333, 0.5038], ["Si", 0.1667, 1.0, 0.5038], ["Si", 0.3333, 0.3333, 0.5038], ["Si", 0.5, 0.6667, 0.5038], ["Si", 0.5, 0.1667, 0.5038], ["Si", 0.6667, 0.5, 0.5038], ["Si", 0.8333, 0.8333, 0.5038], ["Si", 0.6667, 1.0, 0.5038], ["Si", 0.8333, 0.3333, 0.5038], ["Si", 0.0, 0.6667, 0.5038], ["Si", 0.0, 0.1667, 0.5038], ["C", 0.1667, 0.6667, 0.4896], ["C", 0.3333, 0.0, 0.4896], ["C", 0.1667, 0.1667, 0.4896], ["C", 0.3333, 0.5, 0.4896], ["C", 0.5, 0.8333, 0.4896], ["C", 0.5, 0.3333, 0.4896], ["C", 0.6667, 0.6667, 0.4896], ["C", 0.8333, 0.0, 0.4896], ["C", 0.6667, 0.1667, 0.4896], ["C", 0.8333, 0.5, 0.4896], ["C", 0.0, 0.8333, 0.4896], ["C", 0.0, 0.3333, 0.4896], ["Si", 0.1667, 0.6667, 0.4471], ["Si", 0.3333, 0.0, 0.4471], ["Si", 0.1667, 0.1667, 0.4471], ["Si", 0.3333, 0.5, 0.4471], ["Si", 0.5, 0.8333, 0.4471], ["Si", 0.5, 0.3333, 0.4471], ["Si", 0.6667, 0.6667, 0.4471], ["Si", 0.8333, 0.0, 0.4471], ["Si", 0.6667, 0.1667, 0.4471], ["Si", 0.8333, 0.5, 0.4471], ["Si", 0.0, 0.8333, 0.4471], ["Si", 0.0, 0.3333, 0.4471], ["C", 1.0, 0.5, 0.4331], ["C", 0.1667, 0.8333, 0.4331], ["C", 0.0, 0.0, 0.4331], ["C", 0.1667, 0.3333, 0.4331], ["C", 0.3333, 0.6667, 0.4331], ["C", 0.3333, 0.1667, 0.4331], ["C", 0.5, 0.5, 0.4331], ["C", 0.6667, 0.8333, 0.4331], ["C", 0.5, 1.0, 0.4331], ["C", 0.6667, 0.3333, 0.4331], ["C", 0.8333, 0.6667, 0.4331], ["C", 0.8333, 0.1667, 0.4331], ["Si", 1.0, 0.5, 0.3904], ["Si", 0.1667, 0.8333, 0.3904], ["Si", 0.0, 0.0, 0.3904], ["Si", 0.1667, 0.3333, 0.3904], ["Si", 0.3333, 0.6667, 0.3904], ["Si", 0.3333, 0.1667, 0.3904], ["Si", 0.5, 0.5, 0.3904], ["Si", 0.6667, 0.8333, 0.3904], ["Si", 0.5, 1.0, 0.3904], ["Si", 0.6667, 0.3333, 0.3904], ["Si", 0.8333, 0.6667, 0.3904], ["Si", 0.8333, 0.1667, 0.3904], ["C", 0.1667, 0.6667, 0.3762], ["C", 0.3333, 0.0, 0.3762], ["C", 0.1667, 0.1667, 0.3762], ["C", 0.3333, 0.5, 0.3762], ["C", 0.5, 0.8333, 0.3762], ["C", 0.5, 0.3333, 0.3762], ["C", 0.6667, 0.6667, 0.3762], ["C", 0.8333, 0.0, 0.3762], ["C", 0.6667, 0.1667, 0.3762], ["C", 0.8333, 0.5, 0.3762], ["C", 0.0, 0.8333, 0.3762], ["C", 0.0, 0.3333, 0.3762], ["H", 0.1667, 0.6667, 0.3521], ["H", 0.3333, 0.0, 0.3521], ["H", 0.1667, 0.1667, 0.3521], ["H", 0.3333, 0.5, 0.3521], ["H", 0.5, 0.8333, 0.3521], ["H", 0.5, 0.3333, 0.3521], ["H", 0.6667, 0.6667, 0.3521], ["H", 0.8333, 0.0, 0.3521], ["H", 0.6667, 0.1667, 0.3521], ["H", 0.8333, 0.5, 0.3521], ["H", 0.0, 0.8333, 0.3521], ["H", 0.0, 0.3333, 0.3521], ["Si", 0.9998, 0.4987, 0.9995], ["Si", 0.1642, 0.8315, 0.0003], ["Si", 0.9964, 0.0037, 0.9998], ["Si", 0.1669, 0.3349, 0.9995], ["Si", 0.3335, 0.6656, 0.9999], ["Si", 0.3318, 0.1688, 0.0001], ["Si", 0.5005, 0.5012, 0.9994], ["Si", 0.6656, 0.8317, 0.9997], ["Si", 0.5004, 0.0001, 0.0006], ["Si", 0.6703, 0.3405, 0.9999], ["Si", 0.8343, 0.6677, 0.9981], ["Si", 0.8309, 0.165, 0.9984], ["C", 0.1671, 0.6665, 0.014], ["C", 0.3325, 0.0005, 0.0134], ["C", 0.1657, 0.1682, 0.0141], ["C", 0.3336, 0.4999, 0.0139], ["C", 0.4991, 0.8329, 0.0142], ["C", 0.4996, 0.3344, 0.0139], ["C", 0.6675, 0.6662, 0.0135], ["C", 0.83, 0.9998, 0.0141], ["C", 0.6669, 0.1692, 0.0133], ["C", 0.8363, 0.5038, 0.0142], ["C", 0.9989, 0.8357, 0.0132], ["C", 0.9985, 0.3312, 0.0133], ["Si", 0.1667, 0.6665, 0.0566], ["Si", 0.3331, 0.0001, 0.0566], ["Si", 0.1665, 0.1671, 0.0567], ["Si", 0.3334, 0.4999, 0.0566], ["Si", 0.4998, 0.8331, 0.0567], ["Si", 0.4999, 0.3337, 0.0566], ["Si", 0.667, 0.6664, 0.0563], ["Si", 0.8327, 0.0001, 0.0566], ["Si", 0.6671, 0.1673, 0.0564], ["Si", 0.834, 0.5009, 0.0565], ["Si", 0.9994, 0.8335, 0.0563], ["Si", 0.9995, 0.3326, 0.0563], ["C", 0.1667, 0.5, 0.0708], ["C", 0.3333, 0.8333, 0.0708], ["C", 0.1667, 1.0, 0.0708], ["C", 0.3333, 0.3333, 0.0708], ["C", 0.5, 0.6667, 0.0708], ["C", 0.5, 0.1667, 0.0708], ["C", 0.6667, 0.5, 0.0708], ["C", 0.8333, 0.8333, 0.0708], ["C", 0.6667, 1.0, 0.0708], ["C", 0.8333, 0.3333, 0.0708], ["C", 0.0, 0.6667, 0.0708], ["C", 0.0, 0.1667, 0.0708], ["Si", 0.1667, 0.5, 0.1134], ["Si", 0.3333, 0.8333, 0.1134], ["Si", 0.1667, 1.0, 0.1134], ["Si", 0.3333, 0.3333, 0.1134], ["Si", 0.5, 0.6667, 0.1134], ["Si", 0.5, 0.1667, 0.1134], ["Si", 0.6667, 0.5, 0.1134], ["Si", 0.8333, 0.8333, 0.1134], ["Si", 0.6667, 1.0, 0.1134], ["Si", 0.8333, 0.3333, 0.1134], ["Si", 0.0, 0.6667, 0.1134], ["Si", 0.0, 0.1667, 0.1134], ["C", 0.1667, 0.6667, 0.1276], ["C", 0.3333, 0.0, 0.1276], ["C", 0.1667, 0.1667, 0.1276], ["C", 0.3333, 0.5, 0.1276], ["C", 0.5, 0.8333, 0.1276], ["C", 0.5, 0.3333, 0.1276], ["C", 0.6667, 0.6667, 0.1276], ["C", 0.8333, 0.0, 0.1276], ["C", 0.6667, 0.1667, 0.1276], ["C", 0.8333, 0.5, 0.1276], ["C", 0.0, 0.8333, 0.1276], ["C", 0.0, 0.3333, 0.1276], ["Si", 0.1667, 0.6667, 0.1702], ["Si", 0.3333, 0.0, 0.1702], ["Si", 0.1667, 0.1667, 0.1702], ["Si", 0.3333, 0.5, 0.1702], ["Si", 0.5, 0.8333, 0.1702], ["Si", 0.5, 0.3333, 0.1702], ["Si", 0.6667, 0.6667, 0.1702], ["Si", 0.8333, 0.0, 0.1702], ["Si", 0.6667, 0.1667, 0.1702], ["Si", 0.8333, 0.5, 0.1702], ["Si", 0.0, 0.8333, 0.1702], ["Si", 0.0, 0.3333, 0.1702], ["C", 1.0, 0.5, 0.1842], ["C", 0.1667, 0.8333, 0.1842], ["C", 0.0, 0.0, 0.1842], ["C", 0.1667, 0.3333, 0.1842], ["C", 0.3333, 0.6667, 0.1842], ["C", 0.3333, 0.1667, 0.1842], ["C", 0.5, 0.5, 0.1842], ["C", 0.6667, 0.8333, 0.1842], ["C", 0.5, 1.0, 0.1842], ["C", 0.6667, 0.3333, 0.1842], ["C", 0.8333, 0.6667, 0.1842], ["C", 0.8333, 0.1667, 0.1842], ["Si", 1.0, 0.5, 0.2269], ["Si", 0.1667, 0.8333, 0.2269], ["Si", 0.0, 0.0, 0.2269], ["Si", 0.1667, 0.3333, 0.2269], ["Si", 0.3333, 0.6667, 0.2269], ["Si", 0.3333, 0.1667, 0.2269], ["Si", 0.5, 0.5, 0.2269], ["Si", 0.6667, 0.8333, 0.2269], ["Si", 0.5, 1.0, 0.2269], ["Si", 0.6667, 0.3333, 0.2269], ["Si", 0.8333, 0.6667, 0.2269], ["Si", 0.8333, 0.1667, 0.2269], ["C", 0.1667, 0.6667, 0.2411], ["C", 0.3333, 0.0, 0.2411], ["C", 0.1667, 0.1667, 0.2411], ["C", 0.3333, 0.5, 0.2411], ["C", 0.5, 0.8333, 0.2411], ["C", 0.5, 0.3333, 0.2411], ["C", 0.6667, 0.6667, 0.2411], ["C", 0.8333, 0.0, 0.2411], ["C", 0.6667, 0.1667, 0.2411], ["C", 0.8333, 0.5, 0.2411], ["C", 0.0, 0.8333, 0.2411], ["C", 0.0, 0.3333, 0.2411], ["H", 0.1667, 0.6667, 0.2652], ["H", 0.3333, 0.0, 0.2652], ["H", 0.1667, 0.1667, 0.2652], ["H", 0.3333, 0.5, 0.2652], ["H", 0.5, 0.8333, 0.2652], ["H", 0.5, 0.3333, 0.2652], ["H", 0.6667, 0.6667, 0.2652], ["H", 0.8333, 0.0, 0.2652], ["H", 0.6667, 0.1667, 0.2652], ["H", 0.8333, 0.5, 0.2652], ["H", 0.0, 0.8333, 0.2652], ["H", 0.0, 0.3333, 0.2652], ["Y", 0.8156, 0.7259, 0.8773], ["Mg", 0.1884, 0.0308, 0.8692], ["O", 0.6702, 0.3353, 0.6554], ["O", 0.3275, 0.1719, 0.9628], ["O", 0.6564, 0.8262, 0.9631], ["O", 0.1231, 0.3217, 0.7171], ["O", 0.3432, 0.8167, 0.8621], ["O", 0.6845, 0.8718, 0.6526], ["Y", 0.2394, 0.5742, 0.8002], ["O", 0.3603, 0.1268, 0.7873], ["O", 0.1933, 0.5269, 0.8499], ["Mg", 0.3419, 0.239, 0.8221], ["O", 0.1261, 0.8488, 0.8357], ["Y", 0.5034, 0.3448, 0.6848], ["O", 0.6469, 0.1929, 0.896], ["O", 0.4412, 0.0259, 0.731], ["Mg", 0.5105, 0.6675, 0.9374], ["O", 0.6799, 0.4102, 0.7181], ["O", 0.5912, 0.028, 0.8328], ["Y", 0.9481, 0.812, 0.8082], ["O", 0.5006, 0.5041, 0.962], ["Y", 0.5897, 0.3555, 0.8687], ["Y", 0.4688, 0.8298, 0.7512], ["Y", 0.8647, 0.9675, 0.7444], ["O", 0.0349, 0.8523, 0.8939], ["O", 0.3192, 0.6027, 0.7505], ["O", 0.504, 0.9978, 0.963], ["Mg", 0.5627, 0.5512, 0.8151], ["O", 0.3335, 0.6737, 0.657], ["O", 0.8015, 0.1166, 0.727], ["Mg", 0.9683, 0.6226, 0.9368], ["O", 0.8364, 0.6634, 0.961], ["O", 0.7379, 0.3023, 0.7815], ["O", 0.1584, 0.8255, 0.9629], ["O", 0.5057, 0.8382, 0.7033], ["O", 0.155, 0.3419, 0.7845], ["O", 0.5034, 0.3555, 0.9121], ["O", 0.0019, 0.9969, 0.6543], ["Y", 0.5176, 0.1856, 0.9349], ["Y", 0.3148, 0.3952, 0.7475], ["Mg", 0.8328, 0.4539, 0.6838], ["O", 0.3207, 0.5052, 0.9087], ["O", 0.8347, 0.8779, 0.8401], ["Y", 0.1499, 0.178, 0.6847], ["O", 0.3351, 0.217, 0.7217], ["Mg", 0.6649, 0.9845, 0.941], ["O", 0.8514, 0.1184, 0.7936], ["O", 0.3271, 0.174, 0.6556], ["O", 0.8234, 0.6467, 0.6555], ["O", 0.6259, 0.6643, 0.9014], ["Mg", 0.8403, 0.4834, 0.8063], ["Y", 0.1717, 0.3307, 0.8746], ["O", 0.4026, 0.1378, 0.8525], ["Y", 0.1369, 0.9868, 0.9338], ["Mg", 0.0437, 0.1539, 0.8047], ["O", 0.1697, 0.3388, 0.962], ["Mg", 0.7555, 0.2075, 0.8184], ["O", 0.1424, 0.8003, 0.7183], ["Y", 0.549, 0.2448, 0.7555], ["O", 0.0371, 0.9993, 0.7782], ["O", 0.4396, 0.4188, 0.846], ["Y", 0.5607, 0.6886, 0.6817], ["O", 0.1479, 0.1612, 0.8407], ["O", 0.0492, 0.0015, 0.7162], ["Mg", 0.1509, 0.4876, 0.9355], ["O", 0.7615, 0.5935, 0.8304], ["Y", 0.9438, 0.3173, 0.7554], ["O", 0.5067, 0.0161, 0.6543], ["Y", 0.3588, 0.9572, 0.8203], ["O", 0.9953, 0.5017, 0.6547], ["O", 0.6734, 0.3574, 0.9635], ["O", 0.3359, 0.6597, 0.9626], ["Y", 0.3377, 0.8863, 0.6869], ["O", 0.4975, 0.4993, 0.6527], ["Mg", 0.3358, 0.3458, 0.935], ["O", 0.8212, 0.5289, 0.9005], ["O", 0.6643, 0.8074, 0.7682], ["O", 0.303, 0.8086, 0.7834], ["O", 0.9944, 0.0197, 0.963], ["O", 0.3346, 0.0049, 0.9095], ["Y", 0.9758, 0.8185, 0.685], ["O", 0.8219, 0.372, 0.8455], ["Y", 0.4374, 0.6671, 0.8722], ["Y", 0.326, 0.8197, 0.9317], ["O", 0.4881, 0.5145, 0.7134], ["O", 0.0022, 0.3177, 0.9055], ["O", 0.7705, 0.7778, 0.7103], ["O", 0.169, 0.3498, 0.6538], ["O", 0.0243, 0.5223, 0.7852], ["Y", 0.1126, 0.6729, 0.8665], ["O", 0.8534, 0.1869, 0.6531], ["O", 0.4875, 0.6862, 0.8219], ["O", 0.9758, 0.482, 0.718], ["O", 0.0061, 0.4984, 0.9631], ["O", 0.8907, 0.6733, 0.7681], ["Y", 0.1457, 0.4941, 0.6869], ["O", 0.528, 0.8625, 0.9082], ["O", 0.1343, 0.6415, 0.9126], ["O", 0.5207, 0.4419, 0.7762], ["O", 0.1674, 0.1761, 0.9088], ["Mg", 0.8474, 0.3471, 0.8902], ["Y", 0.2157, 0.0026, 0.7472], ["Mg", 0.5023, 0.009, 0.878], ["O", 0.1621, 0.8388, 0.6547], ["Mg", 0.0025, 0.1873, 0.9386], ["O", 0.8247, 0.1519, 0.9611], ["Y", 0.6955, 0.0487, 0.6833], ["Mg", 0.6676, 0.5162, 0.9357], ["Y", 0.6851, 0.6017, 0.7441], ["Y", 0.6812, 0.9006, 0.8147], ["Mg", 0.0416, 0.6409, 0.7487]]}, "structure_after_r2scan": {"lattice_angstrom": [[9.228, 5.328, 0.0], [-9.228, 5.328, 0.0], [0.0, 0.0, 44.396]], "sites_fractional": [["Si", 0.9991, 0.5027, 0.6184], ["Si", 0.1667, 0.8347, 0.6172], ["Si", 0.9985, 0.9984, 0.6174], ["Si", 0.1656, 0.3357, 0.6169], ["Si", 0.3311, 0.6672, 0.6186], ["Si", 0.3319, 0.1675, 0.6177], ["Si", 0.4971, 0.4977, 0.6161], ["Si", 0.6708, 0.8435, 0.6157], ["Si", 0.5014, 0.0043, 0.6175], ["Si", 0.668, 0.3337, 0.6177], ["Si", 0.8269, 0.6643, 0.6177], ["Si", 0.8381, 0.1739, 0.6175], ["C", 0.1662, 0.6679, 0.6038], ["C", 0.3334, 0.002, 0.6036], ["C", 0.1655, 0.1674, 0.6037], ["C", 0.3324, 0.5019, 0.6034], ["C", 0.4982, 0.8351, 0.6038], ["C", 0.5002, 0.3323, 0.6032], ["C", 0.6641, 0.6695, 0.6033], ["C", 0.8377, 0.0065, 0.6026], ["C", 0.6681, 0.1683, 0.6033], ["C", 0.8324, 0.501, 0.6037], ["C", 0.9976, 0.8314, 0.6037], ["C", 0.0016, 0.3385, 0.6031], ["Si", 0.1664, 0.6665, 0.5609], ["Si", 0.3335, 0.0004, 0.5608], ["Si", 0.1663, 0.1666, 0.5608], ["Si", 0.3329, 0.5006, 0.5607], ["Si", 0.499, 0.8332, 0.5609], ["Si", 0.5, 0.3326, 0.5606], ["Si", 0.6662, 0.6671, 0.5606], ["Si", 0.8346, 0.0016, 0.5604], ["Si", 0.6669, 0.1669, 0.5608], ["Si", 0.8334, 0.5001, 0.5609], ["Si", 0.9993, 0.8325, 0.5608], ["Si", 0.0002, 0.3343, 0.5607], ["C", 0.1667, 0.5, 0.5465], ["C", 0.3333, 0.8333, 0.5465], ["C", 0.1667, 1.0, 0.5465], ["C", 0.3333, 0.3333, 0.5465], ["C", 0.5, 0.6667, 0.5465], ["C", 0.5, 0.1667, 0.5465], ["C", 0.6667, 0.5, 0.5465], ["C", 0.8333, 0.8333, 0.5465], ["C", 0.6667, 1.0, 0.5465], ["C", 0.8333, 0.3333, 0.5465], ["C", 0.0, 0.6667, 0.5465], ["C", 0.0, 0.1667, 0.5465], ["Si", 0.1667, 0.5, 0.5038], ["Si", 0.3333, 0.8333, 0.5038], ["Si", 0.1667, 1.0, 0.5038], ["Si", 0.3333, 0.3333, 0.5038], ["Si", 0.5, 0.6667, 0.5038], ["Si", 0.5, 0.1667, 0.5038], ["Si", 0.6667, 0.5, 0.5038], ["Si", 0.8333, 0.8333, 0.5038], ["Si", 0.6667, 1.0, 0.5038], ["Si", 0.8333, 0.3333, 0.5038], ["Si", 0.0, 0.6667, 0.5038], ["Si", 0.0, 0.1667, 0.5038], ["C", 0.1667, 0.6667, 0.4896], ["C", 0.3333, 0.0, 0.4896], ["C", 0.1667, 0.1667, 0.4896], ["C", 0.3333, 0.5, 0.4896], ["C", 0.5, 0.8333, 0.4896], ["C", 0.5, 0.3333, 0.4896], ["C", 0.6667, 0.6667, 0.4896], ["C", 0.8333, 0.0, 0.4896], ["C", 0.6667, 0.1667, 0.4896], ["C", 0.8333, 0.5, 0.4896], ["C", 0.0, 0.8333, 0.4896], ["C", 0.0, 0.3333, 0.4896], ["Si", 0.1667, 0.6667, 0.4471], ["Si", 0.3333, 0.0, 0.4471], ["Si", 0.1667, 0.1667, 0.4471], ["Si", 0.3333, 0.5, 0.4471], ["Si", 0.5, 0.8333, 0.4471], ["Si", 0.5, 0.3333, 0.4471], ["Si", 0.6667, 0.6667, 0.4471], ["Si", 0.8333, 0.0, 0.4471], ["Si", 0.6667, 0.1667, 0.4471], ["Si", 0.8333, 0.5, 0.4471], ["Si", 0.0, 0.8333, 0.4471], ["Si", 0.0, 0.3333, 0.4471], ["C", 1.0, 0.5, 0.4331], ["C", 0.1667, 0.8333, 0.4331], ["C", 0.0, 0.0, 0.4331], ["C", 0.1667, 0.3333, 0.4331], ["C", 0.3333, 0.6667, 0.4331], ["C", 0.3333, 0.1667, 0.4331], ["C", 0.5, 0.5, 0.4331], ["C", 0.6667, 0.8333, 0.4331], ["C", 0.5, 1.0, 0.4331], ["C", 0.6667, 0.3333, 0.4331], ["C", 0.8333, 0.6667, 0.4331], ["C", 0.8333, 0.1667, 0.4331], ["Si", 1.0, 0.5, 0.3904], ["Si", 0.1667, 0.8333, 0.3904], ["Si", 0.0, 0.0, 0.3904], ["Si", 0.1667, 0.3333, 0.3904], ["Si", 0.3333, 0.6667, 0.3904], ["Si", 0.3333, 0.1667, 0.3904], ["Si", 0.5, 0.5, 0.3904], ["Si", 0.6667, 0.8333, 0.3904], ["Si", 0.5, 1.0, 0.3904], ["Si", 0.6667, 0.3333, 0.3904], ["Si", 0.8333, 0.6667, 0.3904], ["Si", 0.8333, 0.1667, 0.3904], ["C", 0.1667, 0.6667, 0.3762], ["C", 0.3333, 0.0, 0.3762], ["C", 0.1667, 0.1667, 0.3762], ["C", 0.3333, 0.5, 0.3762], ["C", 0.5, 0.8333, 0.3762], ["C", 0.5, 0.3333, 0.3762], ["C", 0.6667, 0.6667, 0.3762], ["C", 0.8333, 0.0, 0.3762], ["C", 0.6667, 0.1667, 0.3762], ["C", 0.8333, 0.5, 0.3762], ["C", 0.0, 0.8333, 0.3762], ["C", 0.0, 0.3333, 0.3762], ["H", 0.1667, 0.6667, 0.3521], ["H", 0.3333, 0.0, 0.3521], ["H", 0.1667, 0.1667, 0.3521], ["H", 0.3333, 0.5, 0.3521], ["H", 0.5, 0.8333, 0.3521], ["H", 0.5, 0.3333, 0.3521], ["H", 0.6667, 0.6667, 0.3521], ["H", 0.8333, 0.0, 0.3521], ["H", 0.6667, 0.1667, 0.3521], ["H", 0.8333, 0.5, 0.3521], ["H", 0.0, 0.8333, 0.3521], ["H", 0.0, 0.3333, 0.3521], ["Si", 0.9999, 0.495, 0.9997], ["Si", 0.1651, 0.8279, 0.0002], ["Si", 0.9963, 0.0011, 0.0003], ["Si", 0.1675, 0.3323, 0.0001], ["Si", 0.3334, 0.6636, 0.9998], ["Si", 0.3316, 0.1653, 0.0004], ["Si", 0.5006, 0.4986, 0.9998], ["Si", 0.6663, 0.8289, 0.0003], ["Si", 0.4994, 0.9961, 0.0007], ["Si", 0.6699, 0.338, 0.0001], ["Si", 0.835, 0.6651, 0.9981], ["Si", 0.8308, 0.1628, 0.9989], ["C", 0.1669, 0.6634, 0.014], ["C", 0.3323, 0.9973, 0.0136], ["C", 0.1659, 0.1656, 0.0143], ["C", 0.3339, 0.4984, 0.014], ["C", 0.4993, 0.8303, 0.0143], ["C", 0.4994, 0.332, 0.014], ["C", 0.6682, 0.6637, 0.0136], ["C", 0.8302, 0.9977, 0.0145], ["C", 0.666, 0.1666, 0.0132], ["C", 0.8365, 0.5011, 0.0141], ["C", 0.9998, 0.8333, 0.0129], ["C", 0.9987, 0.3286, 0.0137], ["Si", 0.1667, 0.666, 0.0565], ["Si", 0.333, 0.9994, 0.0565], ["Si", 0.1665, 0.1666, 0.0567], ["Si", 0.3334, 0.4997, 0.0566], ["Si", 0.4996, 0.8326, 0.0567], ["Si", 0.4998, 0.3332, 0.0566], ["Si", 0.6672, 0.6659, 0.0563], ["Si", 0.8327, 0.9997, 0.0567], ["Si", 0.6669, 0.1668, 0.0563], ["Si", 0.834, 0.5005, 0.0564], ["Si", 0.9995, 0.833, 0.0562], ["Si", 0.9994, 0.3321, 0.0564], ["C", 0.1667, 0.5, 0.0708], ["C", 0.3333, 0.8333, 0.0708], ["C", 0.1667, 1.0, 0.0708], ["C", 0.3333, 0.3333, 0.0708], ["C", 0.5, 0.6667, 0.0708], ["C", 0.5, 0.1667, 0.0708], ["C", 0.6667, 0.5, 0.0708], ["C", 0.8333, 0.8333, 0.0708], ["C", 0.6667, 1.0, 0.0708], ["C", 0.8333, 0.3333, 0.0708], ["C", 0.0, 0.6667, 0.0708], ["C", 0.0, 0.1667, 0.0708], ["Si", 0.1667, 0.5, 0.1134], ["Si", 0.3333, 0.8333, 0.1134], ["Si", 0.1667, 1.0, 0.1134], ["Si", 0.3333, 0.3333, 0.1134], ["Si", 0.5, 0.6667, 0.1134], ["Si", 0.5, 0.1667, 0.1134], ["Si", 0.6667, 0.5, 0.1134], ["Si", 0.8333, 0.8333, 0.1134], ["Si", 0.6667, 1.0, 0.1134], ["Si", 0.8333, 0.3333, 0.1134], ["Si", 0.0, 0.6667, 0.1134], ["Si", 0.0, 0.1667, 0.1134], ["C", 0.1667, 0.6667, 0.1276], ["C", 0.3333, 0.0, 0.1276], ["C", 0.1667, 0.1667, 0.1276], ["C", 0.3333, 0.5, 0.1276], ["C", 0.5, 0.8333, 0.1276], ["C", 0.5, 0.3333, 0.1276], ["C", 0.6667, 0.6667, 0.1276], ["C", 0.8333, 0.0, 0.1276], ["C", 0.6667, 0.1667, 0.1276], ["C", 0.8333, 0.5, 0.1276], ["C", 0.0, 0.8333, 0.1276], ["C", 0.0, 0.3333, 0.1276], ["Si", 0.1667, 0.6667, 0.1702], ["Si", 0.3333, 0.0, 0.1702], ["Si", 0.1667, 0.1667, 0.1702], ["Si", 0.3333, 0.5, 0.1702], ["Si", 0.5, 0.8333, 0.1702], ["Si", 0.5, 0.3333, 0.1702], ["Si", 0.6667, 0.6667, 0.1702], ["Si", 0.8333, 0.0, 0.1702], ["Si", 0.6667, 0.1667, 0.1702], ["Si", 0.8333, 0.5, 0.1702], ["Si", 0.0, 0.8333, 0.1702], ["Si", 0.0, 0.3333, 0.1702], ["C", 1.0, 0.5, 0.1842], ["C", 0.1667, 0.8333, 0.1842], ["C", 0.0, 0.0, 0.1842], ["C", 0.1667, 0.3333, 0.1842], ["C", 0.3333, 0.6667, 0.1842], ["C", 0.3333, 0.1667, 0.1842], ["C", 0.5, 0.5, 0.1842], ["C", 0.6667, 0.8333, 0.1842], ["C", 0.5, 1.0, 0.1842], ["C", 0.6667, 0.3333, 0.1842], ["C", 0.8333, 0.6667, 0.1842], ["C", 0.8333, 0.1667, 0.1842], ["Si", 1.0, 0.5, 0.2269], ["Si", 0.1667, 0.8333, 0.2269], ["Si", 0.0, 0.0, 0.2269], ["Si", 0.1667, 0.3333, 0.2269], ["Si", 0.3333, 0.6667, 0.2269], ["Si", 0.3333, 0.1667, 0.2269], ["Si", 0.5, 0.5, 0.2269], ["Si", 0.6667, 0.8333, 0.2269], ["Si", 0.5, 1.0, 0.2269], ["Si", 0.6667, 0.3333, 0.2269], ["Si", 0.8333, 0.6667, 0.2269], ["Si", 0.8333, 0.1667, 0.2269], ["C", 0.1667, 0.6667, 0.2411], ["C", 0.3333, 0.0, 0.2411], ["C", 0.1667, 0.1667, 0.2411], ["C", 0.3333, 0.5, 0.2411], ["C", 0.5, 0.8333, 0.2411], ["C", 0.5, 0.3333, 0.2411], ["C", 0.6667, 0.6667, 0.2411], ["C", 0.8333, 0.0, 0.2411], ["C", 0.6667, 0.1667, 0.2411], ["C", 0.8333, 0.5, 0.2411], ["C", 0.0, 0.8333, 0.2411], ["C", 0.0, 0.3333, 0.2411], ["H", 0.1667, 0.6667, 0.2652], ["H", 0.3333, 0.0, 0.2652], ["H", 0.1667, 0.1667, 0.2652], ["H", 0.3333, 0.5, 0.2652], ["H", 0.5, 0.8333, 0.2652], ["H", 0.5, 0.3333, 0.2652], ["H", 0.6667, 0.6667, 0.2652], ["H", 0.8333, 0.0, 0.2652], ["H", 0.6667, 0.1667, 0.2652], ["H", 0.8333, 0.5, 0.2652], ["H", 0.0, 0.8333, 0.2652], ["H", 0.0, 0.3333, 0.2652], ["Y", 0.8219, 0.7181, 0.8772], ["Mg", 0.2203, 0.0439, 0.8758], ["O", 0.6716, 0.3329, 0.6549], ["O", 0.3269, 0.1649, 0.9631], ["O", 0.6595, 0.823, 0.9638], ["O", 0.1308, 0.3062, 0.7176], ["O", 0.3426, 0.8023, 0.8656], ["O", 0.6864, 0.8695, 0.6521], ["Y", 0.261, 0.5597, 0.8005], ["O", 0.366, 0.0966, 0.7874], ["O", 0.2132, 0.5132, 0.8494], ["Mg", 0.3491, 0.2143, 0.8223], ["O", 0.1242, 0.7789, 0.8269], ["Y", 0.5056, 0.3302, 0.6849], ["O", 0.6537, 0.1868, 0.8974], ["O", 0.4478, 0.9989, 0.7304], ["Mg", 0.5138, 0.6658, 0.9385], ["O", 0.6798, 0.3785, 0.7184], ["O", 0.6093, 0.02, 0.8368], ["Y", 0.948, 0.7911, 0.8085], ["O", 0.5009, 0.5004, 0.9624], ["Y", 0.5997, 0.347, 0.8704], ["Y", 0.4896, 0.8054, 0.7483], ["Y", 0.8756, 0.9471, 0.7447], ["O", 0.042, 0.8529, 0.892], ["O", 0.318, 0.5858, 0.7488], ["O", 0.5004, 0.9895, 0.963], ["Mg", 0.5739, 0.5257, 0.8164], ["O", 0.3217, 0.6642, 0.6563], ["O", 0.8043, 0.0904, 0.7275], ["Mg", 0.9644, 0.6071, 0.9369], ["O", 0.8397, 0.6603, 0.9608], ["O", 0.7502, 0.287, 0.7835], ["O", 0.1623, 0.8186, 0.9628], ["O", 0.5192, 0.8134, 0.7003], ["O", 0.1721, 0.322, 0.7853], ["O", 0.5051, 0.3472, 0.9122], ["O", 0.0001, 0.9884, 0.6546], ["Y", 0.5189, 0.1789, 0.936], ["Y", 0.3251, 0.3809, 0.747], ["Mg", 0.8306, 0.4082, 0.6847], ["O", 0.3252, 0.4969, 0.9095], ["O", 0.8314, 0.8593, 0.8384], ["Y", 0.1518, 0.1647, 0.6841], ["O", 0.3427, 0.2013, 0.722], ["Mg", 0.6645, 0.9797, 0.9422], ["O", 0.8634, 0.1016, 0.7936], ["O", 0.3283, 0.1702, 0.6551], ["O", 0.8093, 0.6583, 0.6547], ["O", 0.6341, 0.6566, 0.9028], ["Mg", 0.8658, 0.4752, 0.8061], ["Y", 0.1779, 0.3165, 0.8751], ["O", 0.4141, 0.1176, 0.8533], ["Y", 0.13, 0.9731, 0.9351], ["Mg", 0.0532, 0.1318, 0.8057], ["O", 0.1716, 0.3338, 0.9626], ["Mg", 0.777, 0.1965, 0.8209], ["O", 0.1465, 0.7755, 0.7186], ["Y", 0.5597, 0.2194, 0.7566], ["O", 0.0474, 0.9787, 0.7778], ["O", 0.4475, 0.3908, 0.8462], ["Y", 0.6055, 0.6802, 0.6802], ["O", 0.1577, 0.1406, 0.8422], ["O", 0.0595, 0.9852, 0.7153], ["Mg", 0.1554, 0.4818, 0.9363], ["O", 0.7706, 0.5714, 0.8318], ["Y", 0.9569, 0.2952, 0.7569], ["O", 0.505, 0.0094, 0.655], ["Y", 0.3644, 0.9336, 0.8225], ["O", 0.9972, 0.503, 0.6558], ["O", 0.6727, 0.3548, 0.9636], ["O", 0.3358, 0.6581, 0.9623], ["Y", 0.3412, 0.8568, 0.6857], ["O", 0.4931, 0.4869, 0.6529], ["Mg", 0.3386, 0.3384, 0.9362], ["O", 0.8214, 0.5173, 0.9004], ["O", 0.6765, 0.7797, 0.7678], ["O", 0.4106, 0.807, 0.7921], ["O", 0.9936, 0.0159, 0.9635], ["O", 0.3333, 0.0037, 0.9105], ["Y", 0.9868, 0.803, 0.684], ["O", 0.8695, 0.3732, 0.8465], ["Y", 0.4463, 0.6577, 0.8737], ["Y", 0.3228, 0.8114, 0.9291], ["O", 0.5031, 0.5052, 0.7137], ["O", 0.0103, 0.3073, 0.906], ["O", 0.7905, 0.7556, 0.7122], ["O", 0.1642, 0.3379, 0.6541], ["O", 0.0468, 0.506, 0.7835], ["Y", 0.1075, 0.6342, 0.8646], ["O", 0.8453, 0.1875, 0.6543], ["O", 0.5069, 0.6593, 0.8261], ["O", 0.9734, 0.4506, 0.7181], ["O", 0.0061, 0.4895, 0.9634], ["O", 0.8928, 0.6411, 0.7701], ["Y", 0.1505, 0.4815, 0.6874], ["O", 0.5336, 0.8551, 0.9094], ["O", 0.1287, 0.6264, 0.9121], ["O", 0.5257, 0.4169, 0.7766], ["O", 0.1769, 0.1674, 0.9093], ["Mg", 0.8552, 0.3358, 0.8918], ["Y", 0.2244, 0.9878, 0.7459], ["Mg", 0.5174, 0.0024, 0.8782], ["O", 0.1706, 0.8371, 0.6544], ["Mg", 0.0033, 0.1826, 0.9401], ["O", 0.8246, 0.1494, 0.9616], ["Y", 0.6926, 0.0336, 0.6839], ["Mg", 0.6667, 0.5134, 0.9357], ["Y", 0.6923, 0.5761, 0.7453], ["Y", 0.6684, 0.8777, 0.8135], ["Mg", 0.0364, 0.6107, 0.7474]]}, "definitions": "The barrier for holes is the channel's valence edge less the insulator's, and that for electrons is the insulator's conduction edge less the channel's. By our own rule, the glass's valence edge passes over one filled level for every 20 anions, which in oxides usually puts it 0.2 to 0.7 eV under the highest, and with nitrogen can put it further. Its conduction edge passes over up to as many empty levels that are spread over fewer than ten atoms.", "run_times": ["r²SCAN and HSE06 on the channel's crystal (8 atoms): 8 s on 16 vCPUs (Intel Xeon).", "melt, quench and vibrations of the glass with PET-MAD, 6 runs (108 atoms): 1,832 to 1,926 s each on 4 vCPUs (AMD EPYC).", "r²SCAN relaxation of the glass in the DFT code, 6 runs (108 atoms): 109 to 269 s each on 16 vCPUs (AMD EPYC, Intel Xeon).", "levels of the glass in the DFT code, once with HSE06 and twice with dielectric-dependent PBE0, 6 runs (108 atoms): 342 to 834 s each on 16 vCPUs (AMD EPYC, Intel Xeon).", "melt and quench of the insulator on the channel with PET-MAD, 10 runs (279 atoms): 917 to 1,557 s each on 16 vCPUs (AMD EPYC, Intel Xeon).", "r²SCAN relaxation of the stack in the DFT code, 10 runs (375 atoms): 253 to 888 s each on 16 vCPUs (AMD EPYC, Intel Xeon)."]}